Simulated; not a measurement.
{"property": "core-level binding energies and their shifts (XPS)", "surface": "bare Ta(110)", "species": "EtSH (ethanethiol), adsorbed whole. Its S is bonded to 2 Ta of the surface.", "structure_from": "r²SCAN+rVV10 in our DFT code relaxed it, after a search with a learned potential. It's the lowest structure found in which the adsorbate stays whole, but the search also met a lower product of a reaction. In that functional it lies at -1.96 eV from the clean slab and the free adsorbate.", "series": ["Core levels after adsorption of ethyl compounds, EtX, on bare Ta(110), changing the head group X", "Core levels after adsorption of EtSH on the close-packed faces of bare metals, changing the metal"], "slab": "The slab was cut from the bulk crystal, with 4 atomic layers. The lowest 2 are held at the bulk's places. Here its cell has 64 Ta, 2 C, S and 6 H in all, on 1.23 nm², which makes 0.81 of the added species per nm².", "definition": "A binding energy is the energy that takes one electron out of that atom's core shell, with the other electrons relaxed and the nuclei held, as in the main line of an X-ray photoelectron spectrum (XPS). It counts from the Fermi level. For a shift from a gas, the clean face's work function is added. A shift is this line less the other, so that a positive one is a higher binding energy. Its initial-state part is the change in the depth of the shell's Kohn–Sham level without a hole, and its final-state part is the rest, which is negative where the hole is better screened. Satellites, multiplets and vibrations are left out.", "method": "Plane-wave PAW DFT in VASP 6.6.1, in r²SCAN, RPBE and PBEsol, all on that one structure, with a cutoff of 450 eV, real-space projectors, Gaussian smearing of 0.15 eV, a shifted 3×3 mesh, and the Coulomb kernel cut off across the vacuum. The PAW files are Ta_pv, C, S_GW and H. Each energy is the difference of two self-consistent total energies, with and without the hole (ΔSCF). The hole is spherical and has no spin, and the rest of the core is frozen. The runs have no spin. The electron goes to the Fermi level. Our own classical correction, for a charge and its mirror image with the calculated dipole, takes out the repulsion of the hole's periodic images. Charges are Bader's, from critic2, and count the hole's own. They're only a rough guide to a shift, since a hole makes its atom's basin swell, and the border between two atoms of one element moves easily. So a species' gain of Bader electrons overstates what the hole draws from the slab, most of all where its atom is bonded to the surface. A bond here is a distance within about 0.4 Å of the sum of two covalent radii.", "scale": "The calculation gives only differences, so each functional is made to match one measured line of each element, which no shift depends on: S 2p3/2 at 170.2 eV in H2S gas (as given by Jolly, 1980); C 1s at 290.84 eV in CH4 gas (as given by Wang and Chong, 2025); Ta 4f7/2 at 21.6 eV from the Fermi level in tantalum (as given by the X-Ray Data Booklet).", "known_errors": "Our lab check was on faces of metals, clean and with atoms or small molecules. r²SCAN missed 19 measured shifts of the substrate's own top atoms by 0.07 eV on average, or 20% of their mean size (RPBE by 0.06 eV and PBEsol by 0.06 eV), and by 0.1 at most, and had the right sign in 15 of the 15 of 0.2 eV or more. It missed 34 binding energies by 0.20 eV on average, or 0.05% (RPBE by 0.26 eV and PBEsol by 0.27 eV), and by 0.7 at most. In a change of those from one species or surface to another it missed by 0.29 eV, or 23% of the changes' mean size. That met our own marks. It had no case like this one, with such a species on this sort of substrate, so these values' errors may be larger. On the molecules by which we chose the PAW files, r²SCAN's shifts differed on average from those of all-electron PySCF, whose whole core relaxes, by 0.29 eV for S (6%; 6 molecules; 0.05 eV in the final-state part alone), 0.05 eV for C (1%; 10 molecules; 0.03 eV in the final-state part alone) and 0.19 eV for Ta (6%; 3 molecules; 0.07 eV in the final-state part alone). In tests on Al, Cu or Ru, a line moved by 0.02 eV on average and 0.07 at most with the holes twice as far apart, at the same coverage (6 holes, in PBEsol); by 0.01 eV on average and 0.02 at most with a finer k-mesh (6 holes, in PBEsol); by 0.04 eV on average and 0.14 at most with a cutoff of 600 eV and exact projectors (6 holes, in r²SCAN). At the top of a tall species the holes' distance moved one by 0.11 eV. No thicker slab of a metal was tested. No shift of a surface species from a free molecule was checked against measurements, and such a one also has the error of the face's vacuum level. The lines are for this coverage, and include the field of the species in the other cells. In three PBEsol tests outside metals, a quarter of the coverage moved a line by 0.14 to 0.37 eV, or 14 to 27% of the species' change to the vacuum level. A line also depends on its structure: bonds 0.02 Å shorter moved one molecule's Hf 4f by 0.22 eV.", "substrate": {"about": "Its own lines are of a hole in a supercell of 64 atoms of the bulk crystal, at the slab's calculated lattice. The scales' crystals have lattices of their own, so even a pure metal's line can differ a little from the one that sets its scale.", "binding_energy_eV": {"Ta 4f7/2": {"r²SCAN": 21.57, "RPBE": 21.57, "PBEsol": 21.57}}, "clean_face's_work_function_eV": {"r²SCAN": 4.89, "RPBE": 4.66, "PBEsol": 4.88}, "work_function_with_the_species_in_r²SCAN_eV": 4.04}, "lines": [{"line": "S 2p3/2", "atom": "S1", "which_is": "S in EtSH, bonded to H and C, and to 2 Ta of the surface", "atoms_like_it_with_itself": 1, "bond_lengths_ang": {"H": [1.36], "C": [1.85], "surface Ta": [2.5, 2.5]}, "height_over_the_clean_face's_outermost_heavy_atom_ang": 2.1, "binding_energy_eV": {"r²SCAN": 163.78, "RPBE": 163.78, "PBEsol": 163.79}, "shifts": [{"from": "free EtSH's S bonded to H and C", "eV": {"r²SCAN": -0.5, "RPBE": -0.72, "PBEsol": -0.55}, "initial-state_part_in_r²SCAN_eV": 2.81, "final-state_part_in_r²SCAN_eV": -3.31}], "in_r²SCAN": {"bader_charge_without_and_with_the_hole_e": [-0.35, -0.48], "species'_gain_of_bader_electrons_with_the_hole": 0.74, "correction_for_the_hole's_images_already_included_eV": 0.0}}, {"line": "C 1s", "atom": "C2", "which_is": "C in EtSH, bonded to 2 H, C and S", "atoms_like_it_with_itself": 1, "bond_lengths_ang": {"H": [1.09, 1.1], "C": [1.51], "S": [1.85]}, "height_over_the_clean_face's_outermost_heavy_atom_ang": 3.4, "binding_energy_eV": {"r²SCAN": 284.89, "RPBE": 284.9, "PBEsol": 284.92}, "shifts": [{"from": "free EtSH's C bonded to 2 H, C and S", "eV": {"r²SCAN": -1.76, "RPBE": -1.91, "PBEsol": -1.78}, "initial-state_part_in_r²SCAN_eV": 1.21, "final-state_part_in_r²SCAN_eV": -2.97}], "in_r²SCAN": {"bader_charge_without_and_with_the_hole_e": [-0.12, -1.07], "species'_gain_of_bader_electrons_with_the_hole": 0.7, "correction_for_the_hole's_images_already_included_eV": -0.03}}, {"line": "C 1s", "atom": "C3", "which_is": "C in EtSH, bonded to 3 H and C", "atoms_like_it_with_itself": 1, "bond_lengths_ang": {"H": [1.09, 1.09, 1.09], "C": [1.51]}, "height_over_the_clean_face's_outermost_heavy_atom_ang": 4.1, "doubt": "The hole draws much of an electron from the slab, although it lies over 4 Å above the surface. That state may be weak in a spectrum, whose main line would then lie higher.", "binding_energy_eV": {"r²SCAN": 285.17, "RPBE": 285.21, "PBEsol": 285.14}, "shifts": [{"from": "free EtSH's C bonded to 3 H and C", "eV": {"r²SCAN": -0.84, "RPBE": -0.99, "PBEsol": -0.89}, "initial-state_part_in_r²SCAN_eV": 1.13, "final-state_part_in_r²SCAN_eV": -1.97}], "in_r²SCAN": {"bader_charge_without_and_with_the_hole_e": [0.07, -1.11], "species'_gain_of_bader_electrons_with_the_hole": 0.48, "correction_for_the_hole's_images_already_included_eV": -0.12}}, {"line": "Ta 4f7/2", "atom": "Ta4", "which_is": "surface Ta bonded to 10 Ta, and to S of the species", "atoms_like_it_with_itself": 2, "bond_lengths_ang": {"Ta": "2.80 to 3.34", "species S": [2.5]}, "height_over_the_clean_face's_outermost_heavy_atom_ang": 0.1, "binding_energy_eV": {"r²SCAN": 21.95, "RPBE": 21.93, "PBEsol": 21.93}, "shifts": [{"from": "the substrate's own line", "eV": {"r²SCAN": 0.38, "RPBE": 0.36, "PBEsol": 0.37}, "initial-state_part_in_r²SCAN_eV": 0.46, "final-state_part_in_r²SCAN_eV": -0.08}], "in_r²SCAN": {"bader_charge_without_and_with_the_hole_e": [0.15, -0.58], "correction_for_the_hole's_images_already_included_eV": 0.0}}], "agreement_of_the_functionals": {"shifts_whose_sign_they_agree_on": 4, "shifts_whose_sign_they_disagree_on": 0, "their_mean_span": "0.13 eV, or 15% of the shifts' mean size"}, "clean_face's_top_atoms'_binding_energies_in_r²SCAN_eV": ["Ta bonded to 10 Ta, 0.0 Å deep: 21.91", "Ta bonded to 14 Ta, 2.2 Å deep: 21.58"], "structure": {"about": "In Å, with z along the outward normal. The atoms with lines are numbered, and the rest of the species and the slab's nearest atoms follow.", "cell_ang": [[11.41, 0.0, 0.0], [-3.803, 10.757, 0.0], [0.0, 0.0, 22.0]], "atoms": ["S1 0.00 0.00 0.00", "C2 -1.27 -0.36 1.29", "C3 -1.67 0.89 2.04", "Ta4 -0.49 1.41 -2.00", "H -2.41 0.64 2.80", "H -0.82 1.35 2.54", "H -2.11 1.63 1.36", "H -0.83 -1.13 1.93", "H -2.10 -0.79 0.73", "H 0.98 0.30 0.91", "Ta 0.55 -1.40 -2.00", "Ta -1.40 4.06 -2.06", "Ta 0.50 2.71 -4.31", "Ta -1.40 0.01 -4.29", "Ta -3.33 1.39 -2.06", "Ta -2.39 -1.33 -2.09", "Ta 2.46 1.34 -2.08", "Ta -2.35 2.70 -4.30", "Ta 1.44 4.04 -2.07", "Ta 1.46 0.01 -4.28"]}, "run_times": ["the ground state of a slab in VASP, in PBEsol and then RPBE and then r²SCAN (73 atoms): 2,271 s on 16 vCPUs (Intel Xeon).", "a core hole of a slab in VASP, in PBEsol and then RPBE and then r²SCAN, 4 runs (73 atoms): 2,222 to 3,376 s each on 16 vCPUs (AMD EPYC, Intel Xeon)."]}